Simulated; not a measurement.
{"formula": "PuPtGeH", "space_group": "P-6m2", "property": "magnetic ground state among collinear orders", "method": {"name": "r²SCAN", "program": "dft", "known_error": "On compounds of Ce, Yb and the actinides in our tests, it told rightly whether a magnet has a net moment or is an antiferromagnet in 29 of 41, and gave moments to 30 of 43 that have no magnetic order."}, "notes": ["The moments are spins alone, and a site's is that within a sphere whose radius is about 0.4 of its atom's shortest bond.", "The values with spin–orbit coupling rest on a further run, with no atom moved and the spins started along c. All the others leave it out. A small change in an actinide's spin doesn't show that the coupling matters little.", "A partly filled 5f shell has several states in r²SCAN, and a calculation can end in one that is up to 0.1 eV per atom above the lowest, with another gap and another ranking of the magnetic orders. In our tests, r²SCAN's volumes for metals with moments on plutonium ran from 6% too small to 10% too large.", "The moments on plutonium are the spins alone, without the orbital moment, which opposes the spin and is usually as large or larger. The real moments on plutonium, and their order, may be quite different, and in many such metals they vanish. With five 5f electrons plutonium's real moment is about 1 μB at most, and with six it is zero, so a larger spin here doesn't mean a larger real moment.", "The fillings of the 5f orbitals in these states weren't compared, so some of the difference between them may not be a coupling of the spins.", "DFT can miss strong correlation in the 5f bands of plutonium, so the real states at the Fermi level may be quite different.", "r²SCAN can give a metal moments that are too large, or that the real one lacks, and can choose the wrong order."], "caution": "Some of these results are doubtful; see the notes after them.", "values": {"magnetic_order": "antiferromagnetic", "kind_of_order_is_decided_in_this_method": true, "net_moment_μB_per_formula_unit": 0.0, "site_moments_μB": {"Pu": [4.56, -4.56]}, "with_spin_orbit": {"sizes_of_spin_moments_μB": {"Pu": 4.32}}, "without_it_on_the_same_k_points": {"sizes_of_spin_moments_μB": {"Pu": 4.56}}, "list_of_orders_from_another_structure_or_filling": [{"order": "spins opposed in half of the Pu–Pu pairs at 3.82 Å and 2/3 at 4.41 Å", "energy_meV_per_magnetic_atom": -113}, {"order": "spins opposed in all of the Pu–Pu pairs at 3.82 Å and 2/3 at 4.41 Å", "energy_meV_per_magnetic_atom": -105}, {"order": "the ground state's order (spins opposed in none of the Pu–Pu pairs at 3.82 Å and 2/3 at 4.41 Å)", "energy_meV_per_magnetic_atom": -86}, {"order": "spins opposed in all of the Pu–Pu pairs at 3.82 Å and none at 4.41 Å", "energy_meV_per_magnetic_atom": -22}, {"order": "parallel spins", "energy_meV_per_magnetic_atom": 0}]}, "structure": {"cell": {"a": 4.431, "c": 3.758}, "sites": [["Pu", "1a", 0, 0, 0], ["Pt", "1d", "1/3", "2/3", 0.5], ["Ge", "1f", "2/3", "1/3", 0.5], ["H", "1c", "1/3", "2/3", 0]], "relaxed_in": "r²SCAN", "starting_structure": "a calculated one from the Alexandria database"}, "ground_state": {"method": "r²SCAN", "program": "dft", "energy_above_hull_meV_per_atom": 37}, "notes_on_the_results": {"notes": ["By their coarse meshes of k-points, the list's energies can be several meV off.", "The runs in the list of orders had another structure, spin state or filling of the orbitals than the ground state, so their energies don't measure the coupling of its spins.", "Spins are parallel out to 3.76 Å, and opposed in 2/3 of the Pu–Pu pairs at 4.43 Å and in 2/3 at 5.81 Å. The spins form alternating (100) layers, 3.8 Å apart.", "This is the lowest state found from five collinear starts. The list's distances and energies, per Pu, are from rougher runs with fewer k-points, on the structure to which parallel spins first relaxed. With the two compared states relaxed and with the full k-points, this state lies 52 meV per Pu below parallel spins. The order that is lowest in the list ends 8.6 meV per Pu above this one.", "Parallel spins gain 83 meV per Pu by a distortion that changes the crystal's symmetry, to which an opposed order led, and the comparison allows for that. Much of that gain may come from another filling of the f orbitals, and not from the atoms' moves.", "In its magnetic order, a distortion shifts atoms by up to 0.03 Å, which is averaged out in the structure that is given. Before that averaging, Pu has 3 H (2 at 2.54 and 1 at 2.59 Å)."]}}